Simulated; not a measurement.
{"formula": "AgMnIrO6", "space_group": "P-31c", "property": "Mössbauer parameters", "of": {"nucleus": "193Ir"}, "method": {"name": "r²SCAN", "program": "dft", "known_error": "These runs use the DFT code's usual PAW data, as the ground state did."}, "notes": ["The hyperfine field rests on the calculated magnetic order, leaves out its orbital and dipolar parts, which can be as large, and isn't given as a value. It has hardly been tested at this nucleus, and may be several times off.", "Spin–orbit coupling is left out, which can move the gradients at and beside Ir. In our tests it moved some heavy elements' by next to nothing, and Bi's in Bi₂Se₃ by over half.", "The gradients are those of the magnetic state, whose order, uneven filling of the orbitals or slight distortion can give a site a gradient or an asymmetry that the structure's symmetry forbids.", "The gradient at Ir depends on how its open d shell is filled, which spin–orbit coupling, left out here, can change. In our tests on four salts of Fe with nearly degenerate d orbitals, the splittings were mostly 1.6 to 3 times too large.", "The remaining notes are on the crystal's structure and ground state.", "Without a U, r²SCAN can turn an insulating oxide or halide with moments into a metal.", "The magnetic orders were compared without spin–orbit coupling, which is strong on Ir, and can change which is lowest.", "r²SCAN can give a metal moments that are too large, or that the real one lacks, and can choose the wrong order."], "caution": "The crystal's structure or ground state is in some doubt; see the notes after the results.", "structure": {"cell": {"a": 5.036, "c": 9.296}, "sites": [["Ag", "2b", 0, 0, 0], ["Mn", "2c", "1/3", "2/3", 0.25], ["Ir", "2d", "2/3", "1/3", 0.25], ["O", "12i", 0.0045, 0.3756, 0.1381]], "relaxed_in": "r²SCAN", "starting_structure": "a calculated one from the Alexandria database"}, "values": {"sites": {"Ir": {"isomer_shift_mm_per_s": 0.88, "quadrupole_splitting_mm_per_s": 0.27, "Vzz_1e21_V_per_m2": 1.72, "asymmetry": 0, "Vzz_axis": "along c", "contact_hyperfine_field_T": null}}}, "ground_state": {"method": "r²SCAN", "program": "dft", "energy_above_hull_meV_per_atom": 50, "magnetic_order": "ferrimagnetic", "kind_of_order_is_decided_in_this_method": false}, "notes_on_the_results": {"notes": ["The parameters are for atoms at rest. Velocities are for the γ ray of 73 keV. The splitting has the sign of eQVzz, for the ground level's tabulated quadrupole moment Q of +751 mb (Stone, IAEA, INDC(NDS)-0833, 2021).", "At Ir the calculation gives a contact hyperfine field of +78.8 T, counted as positive along the crystal's net spin moment.", "By Löwdin's projections in the DFT code, Ir's d orbitals hold 6.59 electrons, and dxy + dx²−y² − (dxz + dyz)/2 − dz² is −0.04, with z along the axis of Vzz. These counts move charge from anions to cations, so they compare only between sites with like neighbours, and to about 0.03 electron. A positive imbalance makes Vzz more positive, but uneven p orbitals, which aren't counted, often outweigh it.", "The isomer shift is against Ir metal, from the density at the nucleus by a straight line that is fitted to the measured shifts of 7 sites. So few sites make the known error itself unsure, and five of them are complex ions, which we calculated in salts of our own choice.", "The remaining notes are on the crystal's structure and ground state.", "The magnetic order is undecided, since the lowest states are too close to rank with confidence.", "The Ir ions lie on a symmetry axis and, by a rough count from the net moment, may have their d level partly filled. Uniform strains that split it led to no clearly lower state, but no run started from a Jahn–Teller distortion that alternates from ion to ion. So r²SCAN could have missed a gap that needs such a distortion, or an order of the orbitals or charges."]}, "run_times": {"this_property": ["r²SCAN single point with electric field gradients (18 atoms, 1,183 k-points, spin-polarised): 86 s on 16 vCPUs (Intel Xeon).", "r²SCAN single point with electric field gradients on a coarser k-mesh as a check (18 atoms, 600 k-points, spin-polarised): 3.0 min on 4 vCPUs (Intel Xeon).", "r²SCAN single point (18 atoms, 600 k-points, spin-polarised): 36 s on 16 vCPUs (AMD EPYC).", "Together these used 44 vCPU-minutes."]}}